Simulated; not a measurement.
{"formula": "La4V5Si4O22", "space_group": "P-1", "property": "magnetic ground state among collinear orders", "method": {"name": "r²SCAN+U (U = 1 eV on V)", "program": "dft", "known_error": "On oxides and halides with a U in our tests, it told rightly whether a magnet has a net moment or is an antiferromagnet in 158 of 184, missed measured ordered moments by 0.3 μB on average, and gave an order to 10 of 11 that really have none. Its competing phases and elements may have used any of our builds. Put on one zero, their energies agreed within 0.13 meV per atom in nine of ten, but about one magnetic run in fifty ended in another state."}, "notes": ["The moments are spins alone, and a site's is that within a sphere whose radius is about 0.4 of its atom's shortest bond.", "A label such as V1 counts that element's sites, in the structure's order.", "In our tests on oxides, the gap in r²SCAN with a U missed measured ones by 0.5 eV on average, and was about as often too wide as too narrow.", "With a U, an order of the d orbitals can distort a crystal far more than it really does."], "caution": "Some of these results are doubtful; see the notes after them.", "structure": {"cell": {"a": 5.643, "b": 7.293, "c": 11.143, "alpha": 80.27, "beta": 89.89, "gamma": 67.6}, "sites": [["La", "2i", 0.1386, 0.714, 0.2578], ["La", "2i", 0.4241, 0.1439, 0.2521], ["V", "1a", 0, 0, 0], ["V", "1b", 0, 0, 0.5], ["V", "1c", 0, 0.5, 0], ["V", "1d", 0.5, 0, 0], ["V", "1e", 0.5, 0.5, 0], ["Si", "2i", 0.2024, 0.5918, 0.7306], ["Si", "2i", 0.3621, 0.2771, 0.5431], ["O", "2i", 0.0127, 0.4487, 0.1837], ["O", "2i", 0.0777, 0.8202, 0.6593], ["O", "2i", 0.1503, 0.6991, 0.0139], ["O", "2i", 0.1991, 0.1334, 0.5808], ["O", "2i", 0.2363, 0.0431, 0.8705], ["O", "2i", 0.2629, 0.4317, 0.6392], ["O", "2i", 0.2752, 0.9577, 0.1279], ["O", "2i", 0.3169, 0.3805, 0.4032], ["O", "2i", 0.3358, 0.8541, 0.4117], ["O", "2i", 0.361, 0.2879, 0.0197], ["O", "2i", 0.4627, 0.5489, 0.8105]], "relaxed_in": "r²SCAN+U (U = 1 eV on V)", "starting_structure": "a calculated one from the Materials Project"}, "values": {"magnetic_order": "ferromagnetic", "kind_of_order_is_decided_in_this_method": false, "net_moment_μB_per_formula_unit": 9.0, "magnetisation_T": 0.25, "site_moments_μB": {"V1": 1.43, "V4": 1.15, "V2": 1.54, "V3": 1.44, "V5": 1.48, "O3": -0.03, "O10": -0.03}, "list_of_orders": [{"order": "parallel spins", "energy_meV_per_magnetic_atom": 0}, {"order": "spins opposed in none of the V1–V4 pairs at 2.82 Å, none of the V1–V3 pairs at 3.65 Å, none of the V4–V5 pairs at 3.65 Å, none of the V1–V5 pairs at 3.66 Å and half of the V1–V2 pairs at 5.57 Å", "energy_meV_per_magnetic_atom": 0.2}, {"order": "spins opposed in none of the V1–V4 pairs at 2.82 Å, none of the V1–V3 pairs at 3.65 Å, none of the V4–V5 pairs at 3.65 Å, none of the V1–V5 pairs at 3.66 Å and all of the V1–V2 pairs at 5.57 Å", "energy_meV_per_magnetic_atom": 0.3}, {"order": "spins opposed in all of the V1–V4 pairs at 2.82 Å, all of the V1–V3 pairs at 3.65 Å, none of the V4–V5 pairs at 3.65 Å, all of the V1–V5 pairs at 3.66 Å and all of the V1–V2 pairs at 5.57 Å", "energy_meV_per_magnetic_atom": 28}]}, "ground_state": {"method": "r²SCAN+U", "program": "dft", "energy_above_hull_meV_per_atom": 0}, "notes_on_the_results": {"notes": ["By their coarse meshes of k-points, the list's energies can be several meV off.", "In r²SCAN the crystal comes out ferrimagnetic instead.", "The crystal's relaxation began in space group C2/m with 35 atoms in the primitive cell, and didn't keep that symmetry.", "The magnetic order is undecided, since the lowest states are too close to rank with confidence. One of them has opposed spins and no net moment, and the values are for another.", "This is the lowest state found from 44 collinear starts. The list's distances and energies, per V, are from rougher runs with fewer k-points, on the structure relaxed from parallel spins. With the two compared states relaxed and with the full k-points, the best other state lies 0.1 meV per V higher. The list leaves out further states, from +13.6 up. In the list, the state at +28 is a metal.", "The electrons with a U may settle in several states, and this is the lowest that a search found in this cell. The orbitals with a U have less symmetry than the starting structure, and the atoms were free to follow."]}}